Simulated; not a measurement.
{"formula": "RbGdTe4", "space_group": "P4/nbm", "property": "magnetic ground state among collinear orders", "method": {"name": "r²SCAN+rVV10", "program": "dft", "known_error": "On compounds whose moments are Gd's in our tests, it told rightly whether a magnet has a net moment or is an antiferromagnet in 74 of 88, and gave a net moment to 14 of the 68 antiferromagnets. Its competing phases and elements may have used one too. Put on one zero, their energies agreed within 0.13 meV per atom in nine of ten, but about one magnetic run in fifty ended in another state."}, "notes": ["The moments are spins alone, and a site's is that within a sphere whose radius is about 0.4 of its atom's shortest bond.", "The values with spin–orbit coupling rest on a further run, with no atom moved and the spins started along c. All the others leave it out."], "caution": "Some of these results are doubtful; see the notes after them.", "values": {"magnetic_order": "antiferromagnetic", "kind_of_order_is_decided_in_this_method": true, "net_moment_μB_per_formula_unit": 0.0, "site_moments_μB": {"Gd": [7.07, -7.07]}, "with_spin_orbit": {"sizes_of_spin_moments_μB": {"Gd": 7.04}}, "without_it_on_the_same_k_points": {"sizes_of_spin_moments_μB": {"Gd": 7.07}}, "list_of_orders": [{"order": "the ground state's order (spins opposed in half of the Gd–Gd pairs at 4.86 Å, all at 6.87 Å and all at 9.00 Å)", "energy_meV_per_magnetic_atom": -3.0}, {"order": "spins opposed in half of the Gd–Gd pairs at 4.86 Å, all at 6.87 Å and none at 9.00 Å", "energy_meV_per_magnetic_atom": -2.9}, {"order": "spins opposed in all of the Gd–Gd pairs at 4.86 Å, none at 6.87 Å and none at 9.00 Å", "energy_meV_per_magnetic_atom": -2.2}, {"order": "spins opposed in all of the Gd–Gd pairs at 4.86 Å, none at 6.87 Å and all at 9.00 Å", "energy_meV_per_magnetic_atom": -2.2}, {"order": "parallel spins", "energy_meV_per_magnetic_atom": 0}]}, "structure": {"origin_choice": 2, "cell": {"a": 6.871, "c": 8.988}, "sites": [["Rb", "2a", 0.25, 0.25, 0], ["Gd", "2b", 0.25, 0.25, 0.5], ["Te", "8m", 0.1061, 0.8939, 0.2949]], "relaxed_in": "r²SCAN+rVV10", "starting_structure": "a measured one from the Crystallography Open Database"}, "ground_state": {"method": "r²SCAN+rVV10", "program": "dft", "energy_above_hull_meV_per_atom": 0}, "notes_on_the_results": {"notes": ["By their coarse meshes of k-points, the list's energies can be several meV off.", "Spins are opposed in half of the Gd–Gd pairs at 4.86 Å and in all at 6.87 Å. The spins form alternating (111) layers, 4.3 Å apart.", "This is the lowest state found from eight collinear starts. The list's distances and energies, per Gd, are from rougher runs with fewer k-points, on the structure relaxed from parallel spins. With the two compared states relaxed and with the full k-points, this state lies 2.8 meV per Gd below parallel spins. The list leaves out further states, from −1.9 up.", "In r²SCAN+rVV10, a gap as narrow as this crystal's is often half the real one, or less."]}}